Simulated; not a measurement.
{"formula": "ScNi2", "space_group": "Fd-3m", "property": "relaxed structure and ground state", "method": {"name": "MS2", "program": "VASP 6.6.1", "in_general": "The crystal is relaxed with density functional theory in VASP, a plane-wave PAW code, using MS2, a meta-GGA functional, with spin. DFT starts from a learned potential's guess (PET-MAD or PET-OMat) where that lies near the starting structure, and from the starting structure too where the guess goes far. A few collinear magnetic orders are tried wherever a moment survives, and the relaxation keeps the starting symmetry unless such an order lowers it. All this is at 0 K, for perfectly ordered crystals, without zero-point energy, spin–orbit coupling, a Hubbard U or long-range dispersion forces. VASP gives the energies, forces and stresses, and our own optimiser moves the atoms and the cell, with the stress corrected for the finite cutoff. In our tests, runs on one structure settled in states up to 0.17 eV per atom apart, and volumes were up to 8% too small."}, "structure": {"origin_choice": 2, "cell": {"a": 6.832}, "sites": [["Sc", "8a", 0.125, 0.125, 0.125], ["Ni", "16d", 0.5, 0.5, 0.5]], "relaxed_in": "MS2", "starting_structure": "a measured one from the Crystallography Open Database", "before_relaxation": {"space_group": "Fd-3m", "origin_choice": 2, "cell": {"a": 6.906}, "sites": [["Sc", "8a", 0.125, 0.125, 0.125], ["Ni", "16d", 0.5, 0.5, 0.5]]}}, "values": {"volume_Å3_per_atom": 13.29, "density_g_per_cm3": 6.76, "formation_energy_eV_per_atom": -0.465, "band_gap_eV": 0.0, "magnetic_order": "none"}, "measured": ["Measured at an unlisted temperature: a = 6.906 Å (Izvestiya Akademii Nauk SSSR, Metally, page 203, 1984; COD 1522484). The relaxed volume is 3.2% smaller."], "notes_on_the_results": {"notes": ["Relaxed ScNi₂: space group Fd-3m, 6 atoms in the primitive cell, 13.29 Å³ per atom, 6.76 g/cm³", "Neighbours: Sc has 12 Ni at 2.83 Å and 4 Sc at 2.96 Å. Ni has 6 Ni at 2.42 Å and 6 Sc at 2.83 Å [icosahedron].", "Formation energy: −0.465 eV per atom, from hcp Sc (space group P6_3/mmc, ferromagnetic in MS2, unlike the real metal) and ferromagnetic fcc Ni (space group Fm-3m).", "Magnetism: no moments. No lower state came from starting with parallel or opposed spins.", "Band gap (MS2): none, so it is a metal. The density of states at the Fermi level, averaged over about 0.1 eV, is 0.73 per eV per atom."]}, "run_times": {"this_calculation": ["VASP, MS2 single point, 11 runs: from 3.7 min (6 atoms, 432 k-points, light settings) to 34 min (12 atoms, 216 k-points, spin-polarised, light settings) on 4 vCPUs (AMD EPYC), summing to 2.2 h.", "VASP, MS2 single point (12 atoms, 256 k-points, spin-polarised, light settings): 22 min on 16 vCPUs (AMD EPYC).", "The learned potential PET-OMat, finite-difference Hessian to precondition DFT's relaxation (6 atoms): 14 s on 4 vCPUs (AMD EPYC).", "VASP, MS2 relaxation (6 atoms, 6×6×6 k-mesh, 3 steps): 14 min on 4 vCPUs (AMD EPYC).", "VASP, MS2 single point with band energies (6 atoms, 8×8×8 k-mesh, bands at 68 k-points): 7.5 min on 4 vCPUs (AMD EPYC).", "Together these used 16 vCPU-hours."]}}